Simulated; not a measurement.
{"film": "amorphous Si₃N₄", "guest": "Li", "method": "Plane-wave PAW DFT in our DFT code, at Γ, in fixed periodic cells with one added atom of the guest. Many starts were proposed by a learned potential, and r²SCAN found every structure here, with a cutoff of 330 eV, coarse grids and a held total spin. Energies are single points at those structures, with a free spin and the program's search for lower electronic states, in r²SCAN, r²SCAN+rVV10 and PBEsol at 570 eV, and in HSE06 and DD-PBE0 at 510 eV. (The cutoffs are smooth, and the program's warnings quote their upper ends, 10% higher.) Another method may prefer another site, spin or path than r²SCAN's. DD-PBE0 is PBE0 with 1/ε∞ of exact exchange, here 0.24. A full shell with a wide gap was tested for a magnetic state only in r²SCAN. There is no spin–orbit coupling, and no thermal or zero-point term. A cell's highest filled and lowest empty Kohn–Sham levels are given where they lie at the guest, shifted for its images, which can put them outside the gap.", "cells": "The film is modelled by 6 periodic cells, with no surface, which were chosen from 32 for a low energy, a wide gap and few dangling bonds. First learned NEP potentials quenched them from the melt at a median rate of about 20 K/ps and a chosen density, with springs against gas molecules, and the learned PET-MAD-S 1.6 annealed those. r²SCAN, in an earlier build of our DFT code, then aged each by keeping whichever of over 100 local disturbances lowered it, and r²SCAN+rVV10 relaxed it to zero stress. This record uses 4 of them.", "check_against_measurements": "We found no measured energy of solution or charge level to check these against. Ten ions' bonds in silica, two silicate glasses and As₂Se₃ were a mean of 3.7% from those in X-ray absorption, and mostly too long, which missed our mark of 3%. The measured ions have compensating charges nearby, which these lack, and six are in a glass of another composition.", "known_errors": "Cells scatter by a median 0.14 eV, and in 10 trials another seed's first search moved the stablest energy by a mean of 0.15 eV (each about 6% of a typical one), and at worst by 0.65 eV. In cells four times as large, 9 energies at charge +1 moved by a mean of 0.02 eV (about 1%), 16 at +2 by 0.10 eV (2%), and 10 at higher charges by 0.25 eV (5%), and at worst by 0.53 eV. About a tenth of charged sites have a potential that is centred away from the guest, and can be further off. VASP's r²SCAN, at the same structures, differed from 21 energies of solution by a mean of 0.04 eV (1.5%). A search twice as hard found a site over 0.1 eV lower for 16 of 81 charges, and ended that much higher for 3. Real films have rarer and deeper sites, and other defects, than a few small cells do, and their density may differ.", "film_alone": {"atoms_in_a_cell": {"N": 64, "Si": 48}, "density_g_per_cm3": 3.08, "r²SCAN_permittivity_at_Γ_as_a_median_of_three_cells": {"static": 8.44, "optical": 4.11}, "gap_at_Γ_eV": {"r²SCAN": 3.44, "r²SCAN+rVV10": 3.4, "PBEsol": 2.91, "HSE06": 4.31, "DD-PBE0": 4.98}, "flaws_summed_over_these_cells": {"N with 4 bonds": 14, "N with 2 bonds": 8, "Si with 5 bonds": 6}}, "definitions": "An energy of solution is that of moving one atom from its own crystal (bcc Li, relaxed in each semilocal method on a dense mesh), or from the vacuum, to the lowest site found in a cell. Any electrons go to or from the middle of that method's gap. A real contact sets another Fermi level, and each eV higher adds the charge × 1 eV, so a negative energy needn't mean that the metal dissolves. A charge is the whole cell's, and needn't be the guest's oxidation state. Its images are corrected by Kumagai and Oba's scheme. Charges from 0 to +1 were tried. A learned potential relaxed over 100 starts in a cell, in its voids and its bonds, and at each charge r²SCAN relaxed the lowest few and some others. The guest replaces no atom, so a slow reaction with the film could end lower. A charge has values only if r²SCAN leaves no loose electron, hole or spin in the film in at least half of the cells, though the film's own bonds may take up or give a pair of electrons. A level under 0 or over the gap lies in a band. Two of the film's atoms count as bonded up to 0.33 Å over their covalent radii's sum, unless both are Si, Ge, B or P and they share two or more N, O or C neighbours. A bond is listed as broken or made only if their distance also changes by over 0.5 Å, and a metal's contacts with metals, Si or Ge aren't listed.", "stablest_charge_at_mid-gap": {"r²SCAN": "+1", "r²SCAN+rVV10": "+1", "PBEsol": "+1", "HSE06": "+1", "DD-PBE0": "+1"}, "its_mean_energy_of_solution_eV": {"from_its_crystal": {"r²SCAN": -1.43, "r²SCAN+rVV10": -1.51, "PBEsol": -1.49}, "from_the_free_atom": {"r²SCAN": -3.01, "r²SCAN+rVV10": -3.13, "PBEsol": -3.17, "HSE06": -3.12, "DD-PBE0": -3.12}}, "references'_moments_μB": {"the_free_atom": 1.0}, "methods_agree_on": {"the_sign_from_its_crystal": true, "the_sign_from_the_free_atom": true}, "by_charge": {"+1": {"mean_from_its_crystal_eV": {"r²SCAN": -1.43, "r²SCAN+rVV10": -1.51, "PBEsol": -1.49}, "mean_from_the_free_atom_eV": {"r²SCAN": -3.01, "r²SCAN+rVV10": -3.13, "PBEsol": -3.17, "HSE06": -3.12, "DD-PBE0": -3.12}, "r²SCAN_lowest_sites": {"cell 1": {"from_its_crystal_eV": -1.23, "charge_correction_in_that_eV": 0.21, "film's_bonds_changed": "none", "neighbours_Å": "N 2.05, N 2.10, N 2.15, N 2.33", "guest's_Bader_charge_e": 0.9, "cell's_moment_μB": 0, "atoms_within_3.6_Å_of_the_guest_xyz": "N 1.39 -0.37 -1.46; N -1.43 0.90 -1.26; N 0.29 0.25 2.11; N -0.84 -1.92 -1.02; Si -2.16 -0.73 -1.50; Si 0.82 -1.96 -1.79; Si 1.84 1.16 1.94; Si -2.62 1.36 -0.08; N 2.58 1.40 0.37; N -1.89 1.80 1.44; Si 2.99 0.16 -0.79; Si -1.21 0.97 2.77; Si -0.85 2.18 -2.35; Si 0.56 -1.22 3.03; Si 1.69 0.63 -2.92; N -3.42 -0.20 -0.31; N 1.25 -2.52 2.03"}, "cell 2": {"from_its_crystal_eV": -1.25, "charge_correction_in_that_eV": 0.19, "film's_bonds_changed": "none", "neighbours_Å": "N 1.88, N 1.99, N 2.00, N 2.19", "guest's_Bader_charge_e": 0.87, "cell's_moment_μB": 0, "atoms_within_3.6_Å_of_the_guest_xyz": "N 1.15 0.98 -1.12; N 0.96 0.54 1.65; N -1.95 0.34 -0.26; N -0.28 -1.97 -0.90; Si -1.95 -1.40 -0.86; Si 2.28 -0.56 1.35; Si 0.99 2.54 -0.58; Si -0.23 0.44 2.88; N 1.99 -2.12 0.59; Si 0.81 -1.68 -2.30; Si 2.64 0.28 -1.33; Si -1.92 2.07 -1.19; Si 0.51 -3.00 0.42; Si -2.85 0.53 1.21; N -0.42 -2.55 1.80; N -1.92 0.32 2.65; N -0.66 3.16 -0.73; N 3.41 0.19 0.26; Si 1.48 2.16 2.31; N 2.50 -1.26 -2.11; N -1.75 1.47 -2.76; N -0.03 -0.78 -3.51"}, "cell 3": {"from_its_crystal_eV": -1.39, "charge_correction_in_that_eV": 0.21, "film's_bonds_changed": "none", "neighbours_Å": "N 1.83, N 2.18, N 2.51", "guest's_Bader_charge_e": 0.9, "cell's_moment_μB": 0, "atoms_within_3.6_Å_of_the_guest_xyz": "N -0.06 -1.23 1.34; N 1.65 1.41 0.23; N 0.38 1.65 -1.86; Si 1.94 1.02 -1.43; N -0.06 -1.91 -1.98; Si 0.67 2.70 0.95; Si -0.99 1.05 -2.58; N -2.16 -0.11 -2.07; Si -1.38 -1.38 2.30; N 2.18 -0.59 -2.06; Si 1.18 -2.32 1.68; N 0.25 1.92 2.46; N 1.84 -2.56 0.04; Si 0.87 -1.01 -3.13; N -2.32 0.06 2.53; Si -1.67 -1.76 -2.46; Si 3.01 -1.56 -0.79; Si 0.73 -3.25 -1.18; N -0.72 3.51 0.24; Si 3.27 1.22 0.85"}, "cell 4": {"from_its_crystal_eV": -1.86, "charge_correction_in_that_eV": 0.23, "film's_bonds_changed": {"broken": {"Si–N": 5}, "made": {"Si–N": 4}}, "neighbours_Å": "N 1.97, N 2.17, N 2.23, N 2.29", "guest's_Bader_charge_e": 0.89, "cell's_moment_μB": 0, "atoms_within_3.6_Å_of_the_guest_xyz": "N 1.07 1.08 1.25; N -2.03 0.11 -0.74; N 1.46 0.96 -1.39; N 0.18 -2.15 0.76; Si 1.87 1.83 0.06; N 1.10 -1.74 -1.95; Si 2.26 -0.43 -1.92; Si 0.60 0.93 2.82; Si 1.11 -2.82 -0.56; N -0.03 -0.65 3.05; Si 0.91 -1.90 2.37; Si -2.34 -1.48 -1.55; Si -2.00 1.42 -2.04; Si -3.05 0.91 0.55; Si -1.43 -2.85 0.61; Si 1.09 2.49 -2.12; N -0.61 2.35 -2.51; N -2.74 0.54 2.25; N -1.56 -3.05 -1.09"}}}}, "charges_with_no_value": {"0": "In r²SCAN much of the spin lies in the film, away from the guest, in most or all of the cells."}, "doubts": ["Some of these results are doubtful; see the notes after them."], "notes_on_the_results": {"doubts": ["At charge +1 in cell 2, the guest binds to or undoes a flaw of the cell's own (N with 2 bonds), which may hold some of the charge, and may be rarer in a real film.", "At charge +1 in cell 3, the guest binds to or undoes a flaw of the cell's own (N with 2 bonds), which may hold some of the charge, and may be rarer in a real film.", "At charge +1 in cell 4, the guest binds to or undoes a flaw of the cell's own (N with 2 bonds, N with 4 bonds, Si with 5 bonds), which may hold some of the charge, and may be rarer in a real film.", "At charge +1 in cell 4, the film ends 0.15 eV lower in r²SCAN once the guest is taken out again, and that gain isn't counted."]}, "run_times": ["the guest's starting places, by geometry alone, 4 runs: 8 to 9 s each on 4 vCPUs (AMD EPYC).", "relaxations with a learned potential, and not DFT, 16 runs (113 atoms): 7 to 35 s each on one shared H100.", "relaxations at each charge, in r²SCAN at the searches' cutoff, in our DFT code, 4 runs (113 atoms): 353 to 409 s each on 8 vCPUs (AMD EPYC).", "single points in r²SCAN, then r²SCAN+rVV10, then PBEsol, with the search for lower states, in our DFT code, 8 runs (112 to 113 atoms): 47 to 119 s each on 8 vCPUs (AMD EPYC, Intel Xeon).", "single points in HSE06, then DD-PBE0, with the search for lower states, in our DFT code, 7 runs (112 to 113 atoms): 12 to 22 s each on one H200.", "relaxations of the film with the guest taken out, in r²SCAN at the searches' cutoff, in our DFT code, 4 runs (112 atoms): 32 to 44 s each on 4 vCPUs (AMD EPYC).", "single points in HSE06, then DD-PBE0, with the search for lower states, in our DFT code (113 atoms): 13 s on one H100.", "relaxations at each charge, in r²SCAN at the searches' cutoff, in our DFT code: 4 s on 4 vCPUs (AMD EPYC).", "single points in r²SCAN, with the search for lower states, in our DFT code (112 atoms): 36 s on 8 vCPUs (AMD EPYC).", "the free atom in r²SCAN, in our DFT code (1 atoms): 29 s on 8 vCPUs (AMD EPYC).", "the free atom in r²SCAN+rVV10, in our DFT code (1 atoms): 35 s on 8 vCPUs (AMD EPYC).", "the free atom in PBEsol, in our DFT code (1 atoms): 17 s on 8 vCPUs (AMD EPYC).", "the free atom in HSE06, in our DFT code (1 atoms): 22 s on 8 vCPUs (AMD EPYC).", "the free atom in DD-PBE0, in our DFT code (1 atoms): 22 s on 8 vCPUs (AMD EPYC).", "the guest's own crystal, relaxed in r²SCAN, in our DFT code (1 atoms): 8 s on 8 vCPUs (AMD EPYC).", "the guest's own crystal, relaxed in r²SCAN+rVV10, in our DFT code (1 atoms): 10 s on 8 vCPUs (AMD EPYC).", "the guest's own crystal, relaxed in PBEsol, in our DFT code (1 atoms): 7 s on 8 vCPUs (AMD EPYC)."]}